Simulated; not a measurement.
{"formula": "ScZr2Ir", "space_group": "Immm", "property": "optical response and colour of a metal", "method": {"name": "r²SCAN", "program": "dft", "known_error": "In our tests on 21 metals, its reflectance near 633 nm missed the measured one by 4 percentage points in the median, but by 19 to 28 in copper, TiN and AuAl₂, and in an earlier test by 38 in VN."}, "notes": ["The spectrum is that of independent particles, without local fields or spin–orbit coupling. The free electrons' damping isn't calculated, but taken as 0.1 eV. The transitions between bands are smeared by 0.1 eV, and their lifetimes, which would smooth peaks and dips, are left out.", "A reflectance is a flat surface's at normal incidence, and the colour is that of its mirror reflection in daylight. They and ε are means over polarisations. The film is free-standing and has that mean ε, and the sunlight is AM1.5G. The sphere is far smaller than the wavelength, and a value for a range is a mean over photon energy.", "The lowest plasmon is taken as the first energy at which ε₁ rises through zero with an ε₂ under 2, or under 5 if that zero is sharp. The strongest peak of energy loss can lie far higher. Over 8 eV ε₁ often grazes zero, so the plasmon can be many eV wide, and another zero could have counted. Its energy hasn't been tested against measurement."], "values": {"unscreened_plasma_energy_of_free_electrons_eV": 4.33, "least_unscreened_plasma_energy_over_polarisations_eV": 3.38, "polarisation_of_plasmon_and_onset": "along a", "lowest_plasmon_eV": 15.09, "interband_onset_eV": null, "reflectance_percent": {"450 nm": 52, "550 nm": 56, "633 nm": 56, "650 nm": 56}, "permittivity_at_633_nm": {"ε1": 0.56, "ε2": 25}, "interband_ε2": {"0.5 eV": 51, "0.75 eV": 44, "1 eV": 29, "1.25 eV": 26, "1.5 eV": 25, "2 eV": 24, "3 eV": 13, "5 eV": 12}, "colour_CIELAB": {"L*": 80, "a*": -2, "b*": 3, "C*": 4}, "sunlight_absorbed_by_an_opaque_piece_percent": 41, "daylight_through_a_10_nm_film_percent": 20, "width_of_hyperbolic_range_eV": 0.0, "absorption_of_a_small_sphere_in_water_um2_per_um3": {"400 to 700 nm": 15, "700 to 1350 nm": 4.9}, "mean_interband_ε2_from_800_to_2500_nm": 34}, "structure": {"cell": {"a": 3.415, "b": 4.835, "c": 9.859}, "sites": [["Sc", "2a", 0, 0, 0], ["Zr", "4j", 0.5, 0, 0.2841], ["Ir", "2c", 0.5, 0.5, 0]], "relaxed_in": "r²SCAN", "starting_structure": "a calculated one from the Alexandria database"}, "ground_state": {"method": "r²SCAN", "program": "dft", "energy_above_hull_meV_per_atom": 86, "magnetic_order": "none"}, "notes_on_the_results": {"notes": ["The free electrons' plasma energy is 4.33 eV (5.5 along a, 3.8 along b and 3.4 along c). The plasmon is given for light polarised along a, where the crystal conducts best. That polarisation's ε₁ first rises through zero at 1.86 eV, but with an ε₂ of 16 that is too damped to count as a plasmon. The lowest zero that is sharp, or has little loss, is the plasmon at 15.09 eV.", "For light polarised along a, the ε₂ of the transitions between bands is already over 1 at 0.3 eV, the lowest energy that is looked at, so no onset is given. A clear window, in which it stays under 1 just above the plasmon, is looked for only where the plasmon lies under 5 eV.", "At 633 nm, by axis, ε is 1.6 + 17i along a, −5.0 + 26i along b and 5.1 + 32i along c. Depending on the polarisation, it reflects 49% along a, 62% along b and 59% along c, a contrast of 13 points.", "The absorption of a small sphere of it in water has no strong, clear peak between 0.5 and 5 eV, but rises to 45 μm² per μm³ by 5 eV. The sphere's plasmon needs ε₁ near −3.5 and a small ε₂.", "From 0.54 eV to 2.32 eV, ε₁ is negative for one polarisation and positive for another, and that is the widest of several such stretches. But to count as hyperbolic it has to be larger in size than ε₂ in both, and no such range is 0.05 eV wide. Within that stretch it comes nearest at 1.11 eV, where ε is −19 + 27i along a, −5.8 + 30i along b and 13 + 28i along c."]}, "run_times": {"this_property": ["r²SCAN single point with independent-particle optics (4 atoms, 960 k-points, 480-point k-mesh for the optics, 71 bands, k·p interpolation between the k-points): 40 s on 4 vCPUs (Intel Xeon)."]}}